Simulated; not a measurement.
{"formula": "Mg14TiVO16", "space_group": "Pmmm", "property": "Bader charges", "method": {"name": "r²SCAN+U (U = 1.4 eV on Ti and 1 eV on V), with Bader's analysis of the density", "program": "our DFT code", "known_error": "In our tests on over 100 crystals, our DFT code's and VASP's mean charges of an element differed by 0.01 e in the median, and by about 0.3 e at most, in perchlorates, where our DFT code's match a calculation with all the electrons."}, "notes": ["Sites are numbered by element in the order of the structure's list, and are given only where an element's atoms differ by 0.05 e or more.", "A Bader charge is not an oxidation state: in a salt it's usually smaller, and in an alloy it also counts how the atoms share the space.", "Our own script averages the atoms' charges, and gives any maximum of the density on a bond between two like atoms of a non-metal or metalloid to those atoms.", "The remaining notes are on the crystal's structure and ground state.", "In our tests on oxides, the gap in r²SCAN with a U missed measured ones by 0.5 eV on average, and was about as often too wide as too narrow.", "r²SCAN+U can choose the wrong magnetic order, or give one to a crystal that really has none."], "caution": "The crystal's structure or ground state is in some doubt; see the notes after the results.", "structure": {"cell": {"a": 4.229, "b": 8.49, "c": 8.457}, "sites": [["Mg", "1a", 0, 0, 0], ["Mg", "1c", 0, 0, 0.5], ["Mg", "2o", 0.5, 0.2474, 0], ["Mg", "2p", 0.5, 0.2483, 0.5], ["Mg", "2s", 0.5, 0, 0.2499], ["Mg", "2t", 0.5, 0.5, 0.2531], ["Mg", "4u", 0, 0.2478, 0.2494], ["Ti", "1e", 0, 0.5, 0], ["V", "1g", 0, 0.5, 0.5], ["O", "1b", 0.5, 0, 0], ["O", "1d", 0.5, 0, 0.5], ["O", "1f", 0.5, 0.5, 0], ["O", "1h", 0.5, 0.5, 0.5], ["O", "2m", 0, 0.2387, 0], ["O", "2n", 0, 0.2452, 0.5], ["O", "2q", 0, 0, 0.2516], ["O", "2r", 0, 0.5, 0.2506], ["O", "4v", 0.5, 0.2511, 0.2503]], "relaxed_in": "r²SCAN+U (U = 1.4 eV on Ti and 1 eV on V)", "starting_structure": "a calculated one from the Alexandria database"}, "values": {"mean_charges_e": {"Mg": 1.74, "Ti": 1.51, "V": 1.45, "O": -1.71}, "charges_of_unlike_sites_e": {"O1": -1.74, "O2": -1.74, "O3": -1.66, "O4": -1.65, "O5": -1.72, "O6": -1.7, "O7": -1.74, "O8": -1.65, "O9": -1.74}, "mean_basin_volumes_Å3": {"Mg": 4.5, "Ti": 9.5, "V": 9.3, "O": 13.9}}, "ground_state": {"method": "r²SCAN+U", "program": "our DFT code", "energy_above_hull_meV_per_atom": 49, "magnetic_order": "antiferromagnetic"}, "notes_on_the_results": {"notes": ["The remaining notes are on the crystal's structure and ground state.", "The lowest calculated mixture of competing phases rests on the fitted energy of V, with which that metal's compounds are usually off by 0.1 eV for each of its atoms, and seldom by over 0.3. Alloys and other metal-rich compounds of V are left out in r²SCAN+U, and one of them might lower the mixture."]}, "run_times": {"this_property": ["Our DFT code, r²SCAN+U single point with Bader charges (64 atoms, 96 k-points, spin-polarised): 79 s on 16 vCPUs (AMD EPYC)."]}}